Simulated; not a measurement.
{"formula": "AcBr3", "space_group": "P6_3/m", "property": "electronic permittivity and Born charges", "method": {"name": "HSE06 perturbation theory, with the ions held, on the structure from r²SCAN+rVV10", "program": "dft", "known_error": "In our tests of HSE06 on 19 crystals without moments, the electronic permittivity was typically 2% from the measured one, and at worst 35% too low."}, "notes": ["The indices and the reflectance, at normal incidence, hold well below the gap and above the vibrations, and the polarisability is by Clausius and Mossotti's relation. A single permittivity is a mean over directions, and the single index and the reflectance follow from the mean electronic permittivity. The principal indices are listed lowest first, and the birefringence is their spread.", "Tensors have x along a and y in the plane of a and b, and a Born tensor is that of the atom at its site's listed position, with a row for each direction of the field.", "The structure's stability wasn't tested in HSE06.", "The values leave out spin–orbit coupling.", "The remaining notes are on the crystal's structure and ground state.", "The gap of a halide in r²SCAN+rVV10 is typically 25 to 35% too narrow, by our tests.", "With spin–orbit coupling a gap in r²SCAN+rVV10 is usually too narrow, so it needn't be nearer the real one than the gap without."], "caution": "The crystal's structure or ground state is in some doubt; see the notes after the results.", "values": {"electronic_permittivity": 3.72, "refractive_index": 1.93, "principal_refractive_indices": [1.906, 1.906, 1.972], "birefringence": 0.066, "reflectance_below_the_gap": 0.101, "electronic_polarisability_Å3_per_formula_unit": 15.1, "electronic_permittivity_tensor": [[3.63, 0, 0], [0, 3.63, 0], [0, 0, 3.89]], "born_charges_e": [{"site": "Ac", "mean": 3.94, "tensor": [[3.71, -0.02, 0], [0.02, 3.71, 0], [0, 0, 4.41]]}, {"site": "Br", "mean": -1.31, "tensor": [[-0.71, 0.01, 0], [0, -1.76, 0], [0, 0, -1.47]]}]}, "structure": {"cell": {"a": 8.08, "c": 4.707}, "sites": [["Ac", "2c", "1/3", "2/3", 0.25], ["Br", "6h", 0.3826, 0.0857, 0.25]], "relaxed_in": "r²SCAN+rVV10", "starting_structure": "a measured one from the Crystallography Open Database"}, "ground_state": {"method": "r²SCAN+rVV10", "program": "dft", "energy_above_hull_meV_per_atom": 0, "magnetic_order": "none"}, "notes_on_the_results": {"notes": ["The remaining notes are on the crystal's structure and ground state.", "Only estimates put some other structures of this formula higher, so one may still be lower. They rest partly on a stored DFT result in the DFT code's r²SCAN+D4, shifted by a fit to the scale of the DFT code's r²SCAN+rVV10, and partly on a structure that a learned potential relaxed, and DFT didn't."]}, "run_times": {"this_property": ["HSE06 single point (8 atoms, 12 k-points): 8 s on 16 vCPUs (AMD EPYC).", "HSE06 DFPT permittivity and Born charges with their ground state (8 atoms, 12 k-points, further k-points of its own for the field's response): 31 s on 16 vCPUs (AMD EPYC).", "Together these used 10 vCPU-minutes."]}}